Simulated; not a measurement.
{"formula": "In4As3P", "space_group": "Pmm2", "property": "point defect", "of": {"defect": "As on In's site", "site": ["In", "1a", 0, 0, 0]}, "method": {"name": "r²SCAN+rVV10 supercell at one k-point, searched from several starting structures in PBEsol, corrected for its size, and set against HSE06's band edges", "program": "VASP 6.6.1, with our DFT code for the band edges and the permittivity, and pydefect 0.10.1 for the correction", "known_error": "This sort of defect wasn't checked systematically, but donors' levels deeper than 0.1 eV were 0.4 eV from measured ones on average, and anion vacancies' 0.6 eV; formation energies were 0.5 eV off for Schottky and Frenkel pairs, nearly all in halides, and a like calculation of neutral oxygen vacancies was 0.8 eV off."}, "notes": ["Only the nearest neighbours are listed, so longer bonds may be left out."], "caution": "Some of these results are doubtful; see the notes after them.", "values": {"host_band_gap_eV": 0.64, "stable_charges": [2, 1, 0], "further_charges_may_be_stable": true, "transition_levels": [{"charges": "+2/+1", "above_valence_band_eV": 0.34, "below_conduction_band_eV": 0.3}, {"charges": "+1/0", "above_valence_band_eV": null, "below_conduction_band_eV": null}], "formation_energy_with_fermi_level_at_valence_band_top_eV": {"+2": 0.59, "+1": 0.93, "0": null}, "formation_energy_with_fermi_level_in_mid_gap_eV": 1.23, "growth_for_these_energies": {"favours_the_defect": "most", "chemical_potentials_from_elements_at_0_K_eV": {"As": -0.01, "In": -0.7}, "in_equilibrium_with": ["elemental P", "solid InAs from the Materials Project"]}, "opposite_growth": {"chemical_potentials_from_elements_at_0_K_eV": {"As": -0.72, "In": 0.0}, "in_equilibrium_with": ["elemental In", "solid InP from the Materials Project"], "adds_to_formation_energy_eV": 1.41}, "unpaired_electrons": {"+2": 0, "+1": 1}, "capture_of_a_carrier": {"charge_before": 1, "captures": "hole", "zero_phonon_line_eV": 0.34, "relaxation_energy_eV": 0.14, "mean_phonon_energy_meV": 22, "huang_rhys_factor": 6.3, "classical_barrier_to_nonradiative_capture_eV": 0.07, "emission_peak_if_radiative_eV": null, "emission_width_at_300_K_eV": null}}, "structure": {"cell": {"a": 4.264, "b": 8.531, "c": 6.032}, "sites": [["In", "1a", 0, 0, 0], ["In", "1b", 0, 0.5, 0.0151], ["In", "2h", 0.5, 0.2559, 0.4998], ["As", "1c", 0.5, 0, 0.2544], ["As", "2g", 0, 0.2536, 0.7538], ["P", "1d", 0.5, 0.5, 0.2532]], "relaxed_in": "r²SCAN+rVV10", "starting_structure": "a calculated one from the Materials Project"}, "ground_state": {"method": "r²SCAN+rVV10", "program": "our DFT code", "energy_above_hull_meV_per_atom": 2, "magnetic_order": "none"}, "notes_on_the_results": {"notes": ["Charges from +2 to −2 were calculated, in a supercell of 48 atoms whose images lie 10.4 Å apart. There, at one mean-value k-point, away from Γ, VASP relaxed 18 defect structures with PBEsol, and then, with r²SCAN+rVV10, the best at each charge that the defect held. A relaxation stops, often at its first step in the second functional, once it is predicted to gain under 4 meV more in the first or 8 meV in the second, and that gain is counted. One that runs out of steps may have up to 50 meV left. The size correction (after Kumagai and Oba) uses a static permittivity of 13.7 to 14.4 by axis, from our DFT code's perturbation theory with r²SCAN. That functional gives this crystal a direct gap of only 0.36 eV, so the permittivity is a rough one, from a coarse k-mesh that avoids the points of high symmetry. Of three sites it is on the one that is lowest at a charge of +2, by 0.08 and 0.17 eV in PBEsol. Its other charges were started only there, and on another site its levels may differ.", "Aligned by the mean electrostatic potential, HSE06's valence-band top lies 0.16 eV below r²SCAN+rVV10's, and its conduction-band bottom 0.15 eV above r²SCAN+rVV10's, whose gap is 0.33 eV with the supercell's settings. Unless it is said below, a deep level stays put while those edges move, so its depth changes by that edge's shift.", "The level (+1/0) isn't given: a further electron may well be held like the one before it, but this method can't show how deeply. It isn't known whether the defect can turn negative.", "At a charge of +2, it has 4 As at 2.49 Å, where In had 4 As at 2.63 Å. At a charge of +1, with one unpaired electron and 77% of the atoms' spin on five As, it has 4 As at 2.55 Å, where In had 4 As at 2.63 Å.", "These energies put the crystal 2 meV per atom above its competing phases of other formulas, which is within the functional's error, so it is taken as level with them, which narrows the chemical potentials' range or fixes them.", "At a charge of +1 the defect can capture a hole from the valence-band top, which frees 0.34 eV. The atoms then move, by 1.9 amu^½ Å in mass-weighted distance, and give 0.14 eV to phonons, so the emission peaks at 0.20 eV. Of that relaxation, 0.03 eV is the correction for the cell's size, mostly for the ions' polarisation beyond it. The motion and its forces are only those within the cell. By the forces that set off that motion, the phonons' mean energy is 22 meV, and so the Huang–Rhys factor is 6.3. That makes the band 0.13 eV wide at half its height in the cold, and 0.20 eV at 300 K. The two states' parabolas cross 0.07 eV up, which is the classical barrier to capture without light. Any error in HSE06's gap passes into these energies. Stiff modes rule the phonons' mean energy, so the Huang–Rhys factor is a lower bound. By these energies so much of what the capture frees goes to phonons that it would hardly give light, so its peak and width are only for information. In our tests in GaN, this method's emission peaks were 0.15 to 0.9 eV too low.", "These further numbers aren't settled. By r²SCAN+rVV10's own states, at +2, +1, 0, −1 and −2, (+1/0) lies 0.08 eV inside the conduction band.", "These numbers aren't settled, and are only for information. With the Fermi level at the valence-band top, the formation energy came out at 1.56 eV or less at a charge of 0. A bound isn't a run's energy, but that of the next charge with a weakly bound carrier added.", "With the Fermi level at the valence-band top, the formation energy is 3.27 eV at a charge of −1 and 4.93 eV at −2. By these runs those charges are never stable, and in a larger cell the defect may not keep them.", "The remaining notes are on the crystal's structure and ground state.", "In r²SCAN+rVV10, a gap as narrow as this crystal's is often half the real one, or less."]}, "run_times": {"this_property": ["Our DFT code, r²SCAN single point, 2 runs (8 atoms): 10 s (54 k-points) and 20 s (180 k-points) on 4 vCPUs (AMD EPYC).", "Our DFT code, r²SCAN single point with band energies (8 atoms, 108 k-points, bands at 135 k-points): 10 s on 16 vCPUs (AMD EPYC).", "Our DFT code, r²SCAN single point with band energies, 3 runs (8 atoms, 108 k-points): from 10 s (bands at 4 k-points) to 14 s (bands at 17 k-points) on 4 vCPUs (AMD EPYC), summing to 35 s.", "Our DFT code, HSE06 single point with band energies (8 atoms, 108 k-points, bands at 3 k-points): 2.3 min on 16 vCPUs (AMD EPYC).", "Our DFT code, r²SCAN DFPT permittivity and Born charges with their ground state (8 atoms, 54 k-points): 87 s on 16 vCPUs (AMD EPYC).", "Our DFT code, r²SCAN DFPT Γ-point phonons with their ground state (8 atoms, 54 k-points): 7.7 min on 16 vCPUs (AMD EPYC).", "pydefect, finite-size charge corrections, 19 runs: 2 to 3 s each on 4 vCPUs (AMD EPYC), summing to 42 s.", "Its runs, timed or not, include those on the perfect crystal, and any on an element, but not those behind its hull of competing phases."]}}